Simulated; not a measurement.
{"formula": "BaTaNbS6", "space_group": "P3", "property": "electronic permittivity and Born charges", "method": {"name": "HSE06 perturbation theory, with the ions held, on the structure from r²SCAN+rVV10", "program": "dft", "known_error": "In our tests of HSE06 on 19 crystals without moments, the electronic permittivity was typically 2% from the measured one, and at worst 35% too low."}, "notes": ["The indices and the reflectance, at normal incidence, hold well below the gap and above the vibrations, and the polarisability is by Clausius and Mossotti's relation. A single permittivity is a mean over directions, and the single index and the reflectance follow from the mean electronic permittivity. The principal indices are listed lowest first, and the birefringence is their spread.", "Tensors have x along a and y in the plane of a and b, and a Born tensor is that of the atom at its site's listed position, with a row for each direction of the field. An element's sites are numbered in the structure's order.", "The structure's stability wasn't tested in HSE06.", "The values leave out spin–orbit coupling.", "The remaining notes are on the crystal's structure and ground state.", "The gap in r²SCAN+rVV10 is typically 20 to 30% too narrow, by our tests."], "caution": "Some of these results are doubtful; see the notes after them.", "values": {"electronic_permittivity": 7.58, "refractive_index": 2.75, "principal_refractive_indices": [2.352, 2.933, 2.933], "birefringence": 0.58, "reflectance_below_the_gap": 0.218, "electronic_polarisability_Å3_per_formula_unit": 35.9, "electronic_permittivity_tensor": [[8.6, 0, 0], [0, 8.6, 0], [0, 0, 5.53]], "born_charges_e": [{"site": "Ba", "mean": 3.09, "tensor": [[3.05, -0.04, 0], [0.04, 3.05, 0], [0, 0, 3.19]]}, {"site": "Ta", "mean": 5.48, "tensor": [[6.76, 0.51, 0], [-0.51, 6.76, 0], [0, 0, 2.91]]}, {"site": "Nb", "mean": 4.7, "tensor": [[5.96, -0.4, 0], [0.4, 5.96, 0], [0, 0, 2.19]]}, {"site": "S1", "mean": -2.35, "tensor": [[-3.67, -1.14, -0.53], [-1.28, -1.96, 0.56], [-0.39, 0.62, -1.43]]}, {"site": "S2", "mean": -2.07, "tensor": [[-2.89, 0.67, 0.06], [0.86, -1.99, -0.11], [-0.03, -0.18, -1.33]]}]}, "structure": {"cell": {"a": 6.335, "c": 6.305}, "sites": [["Ba", "1a", 0, 0, 0], ["Ta", "1b", "1/3", "2/3", 0.3879], ["Nb", "1c", "2/3", "1/3", 0.4125], ["S", "3d", 0.0043, 0.3545, 0.6054], ["S", "3d", 0.478, 0.4741, 0.1413]], "relaxed_in": "r²SCAN+rVV10", "starting_structure": "a calculated one from the Alexandria database"}, "ground_state": {"method": "r²SCAN+rVV10", "program": "dft", "energy_above_hull_meV_per_atom": 69, "magnetic_order": "none"}, "notes_on_the_results": {"notes": ["Where the gap without exact exchange is narrow or closed, as it is here, HSE06's electronic permittivity can be far off.", "The remaining notes are on the crystal's structure and ground state.", "The crystal's relaxation moved far from the starting structure."]}, "run_times": {"this_property": ["HSE06 single point (9 atoms, 4×4×4 k-mesh): 30 s on 16 vCPUs (Intel Xeon).", "HSE06 DFPT permittivity and Born charges with their ground state (9 atoms, 4×4×4 k-mesh, further k-points of its own for the field's response): 1.9 min on 32 vCPUs (Intel Xeon).", "Together these used 69 vCPU-minutes."]}}